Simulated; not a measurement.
{"formula": "Ni5Pt6Ge", "space_group": "Immm", "property": "relaxed structure and formation energy", "method": {"name": "r²SCAN", "program": "our DFT code", "known_error": "On magnetic metals in our tests, it missed measured formation enthalpies by 0.08 eV per atom and volumes by 2% on average. Its competing phases and elements may have used any of our builds. Put on one zero, their energies agreed within 0.13 meV per atom in nine of ten, but about one magnetic run in fifty ended in another state."}, "notes": ["A learned potential took the relaxation's first steps, and DFT finished it. No distortion of lower symmetry was looked for, except any that an order of spins or orbitals brings, so the crystal may be unstable against one.", "The values with spin–orbit coupling rest on a further run, with no atom moved and the spins started along c. All the others leave it out. In our tests on six compounds, our DFT code and VASP differed by 0.01 eV per atom on average in the coupling's effect on the formation energy.", "The hull is built from a list of measured and predicted phases of these elements, in the same method. Most of those were relaxed by a learned potential and then loosely by DFT, which in a few left the potential's cell as it was.", "In our tests the cohesive energies of 22 transition metals missed by 0.4 eV per atom on average, and a compound carries its elements' errors in proportion.", "The states at the Fermi level are averaged over about 0.1 eV.", "A label such as Ni1 counts that element's sites, in the structure's order.", "The formation energy is relative to ferromagnetic fcc Ni, fcc Pt and diamond Ge.", "Our list of phases has no other structure of this formula, so none was compared.", "r²SCAN can give a metal moments that are too large, or that the real one lacks, and can choose the wrong order."], "structure": {"cell": {"a": 3.896, "b": 7.084, "c": 11.635}, "sites": [["Ni", "2a", 0, 0, 0], ["Ni", "4i", 0, 0, 0.327], ["Ni", "4j", 0.5, 0, 0.1646], ["Pt", "4h", 0, 0.2497, 0.5], ["Pt", "8l", 0, 0.252, 0.1674], ["Ge", "2d", 0.5, 0, 0.5]], "relaxed_in": "r²SCAN", "before_relaxation": {"source": "a calculated one from the Alexandria database", "space_group": "Immm", "cell": {"a": 3.913, "b": 7.205, "c": 11.692}, "sites": [["Ni", "2a", 0, 0, 0], ["Ni", "4i", 0, 0, 0.3248], ["Ni", "4j", 0.5, 0, 0.1621], ["Pt", "4h", 0, 0.2444, 0.5], ["Pt", "8l", 0, 0.2535, 0.1674], ["Ge", "2d", 0.5, 0, 0.5]]}}, "values": {"formation_energy_eV_per_atom": -0.175, "energy_above_hull_meV_per_atom": 24, "cohesive_energy_eV_per_atom": 5.28, "band_gap_eV": 0.0, "states_at_fermi_level_per_eV_per_atom": 0.92, "unenhanced_sommerfeld_coefficient_mJ_per_K2_per_mol_of_atoms": 2.16, "density_g_per_cm3": 15.89, "volume_Å3_per_atom": 13.38, "magnetic_order": "ferromagnetic", "kind_of_order_is_decided_in_this_method": true, "net_moment_μB_per_formula_unit": 5.84, "formation_energy_with_spin_orbit_eV_per_atom": -0.161, "band_gap_with_spin_orbit_eV": 0.0, "states_at_fermi_level_with_spin_orbit_per_eV_per_atom": 0.93, "dimensions_of_bonding": 3, "is_polar": false, "nearest_neighbours_Å": {"Ni–Pt": 2.58, "Pt–Ge": 2.62}, "neighbours": {"Ni1": "8 Pt (4 at 2.63 and 4 at 2.64 Å) and 4 Ni at 2.73 Å [cuboctahedron]", "Ni2": "8 Pt (2 at 2.58, 4 at 2.62 and 2 at 2.68 Å), 2 Ni at 2.71 Å and 2 Ge at 2.80 Å [cuboctahedron]", "Ni3": "8 Pt (2 at 2.61, 2 at 2.63 and 4 at 2.64 Å) and 4 Ni (2 at 2.71 and 2 at 2.73 Å) [cuboctahedron]", "Pt1": "6 Ni (2 at 2.61, 2 at 2.63 and 2 at 2.68 Å), 2 Ge at 2.63 Å and 4 Pt at 2.75 Å [cuboctahedron]", "Pt2": "7 Ni at 2.58 to 2.64 Å, 1 Ge at 2.62 Å and 4 Pt (2 at 2.74 and 2 at 2.75 Å) [cuboctahedron]", "Ge": "8 Pt (4 at 2.62 and 4 at 2.63 Å) and 4 Ni at 2.80 Å [cuboctahedron]"}, "shortest_distances_of_other_pairs_Å": {"Ge–Ge": 3.9}, "lowest_mixture_of_other_formulas": [{"formula": "NiPt", "space_group": "P4/mmm", "share_of_atoms": 0.583, "formation_energy_eV_per_atom": -0.132, "structure_is_from": "the Materials Project"}, {"formula": "Pt2Ge", "space_group": "I4/mmm", "share_of_atoms": 0.25, "formation_energy_eV_per_atom": -0.428, "structure_is_by_analogy": true}, {"formula": "Ni3Pt", "space_group": "Pm-3m", "share_of_atoms": 0.167, "formation_energy_eV_per_atom": -0.09, "structure_is_from": "the Materials Project"}], "energy_above_that_mixture_meV_per_atom": 24}, "notes_on_the_results": {"notes": ["The relaxed crystal is itself among the listed phases, one from Alexandria."]}, "run_times": {"relaxation_and_ground_state": ["The learned potential PET-OMat, first guess at the structure, which DFT may not use (12 atoms): 10 s on 4 vCPUs (AMD EPYC).", "Our DFT code, r²SCAN single point, 2 runs (12 atoms): 14 s (300 k-points, light settings) and 24 s (72 k-points, spin-polarised) on 4 vCPUs (AMD EPYC).", "Our DFT code, r²SCAN single point, 29 runs (spin-polarised): from 12 s (12 atoms, 300 k-points, light settings) to 2.0 min (24 atoms, 320 k-points) on 16 vCPUs (AMD EPYC), summing to 21 min.", "Our DFT code, r²SCAN relaxation, 5 runs (spin-polarised): from 25 s (12 atoms, 288 k-points, 5 steps) to 3.1 min (48 atoms, 72 k-points, 9 steps) on 16 vCPUs (AMD EPYC), summing to 5.8 min.", "Our DFT code, r²SCAN single point with band energies (12 atoms, 640 k-points, bands at 233 k-points, spin-polarised): 48 s on 16 vCPUs (AMD EPYC).", "Our DFT code, r²SCAN single point with density of states (12 atoms, 128 k-points, 1,024-point k-mesh for the density of states, spin-polarised): 18 s on 16 vCPUs (AMD EPYC).", "Our DFT code, r²SCAN+SOC single point with density of states (12 atoms, 128 k-points, 1,024-point k-mesh for the density of states): 75 s on 16 vCPUs (AMD EPYC).", "Together these used 7.7 vCPU-hours."]}}